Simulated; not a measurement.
{"material": "amorphous In₇₂Zn₁₆Sn₁₂ oxide", "family": "amorphous oxide semiconductors", "design": {"base": "In", "second": "Zn", "second_percent": 16, "third": "Sn", "third_percent": 12, "fourth": null, "fourth_percent": 0}, "nominal_atomic_percent": {"In": 29.03, "O": 59.68, "Sn": 4.84, "Zn": 6.45}, "method": "One cell of this glass, which learned potentials quenched from the melt and DFT then relaxed. One cell's values scatter about the glass's. Springs kept the hot anions from pairing. So fast a quench leaves more disorder than a real glass has, and the composition may really crystallise or unmix. VASP then calculated the cells in r²SCAN+rVV10 at one k-point, without spin. A cell counts as relaxed if no force is over 0.15 eV/Å. A learned potential proposes how the ions follow a strain or a field, and directions in which it slides are pinned. That can leave one cell's modulus a fifth too high. The moduli are Voigt's averages, an upper bound. Neighbours are counted within 1.32 times the cation's usual distance to its three nearest anions, and their means are over the cations. The mean bond length averages each kind of bond's median. The formation energy is from the elements' crystals and molecules, whose runs had their own cutoff and k-meshes, with no correction. The electrons' responses are plain r²SCAN's. The spectrum is of independent electrons on a finer mesh, with the empty bands raised by HSE06's shift. Tauc's line is fitted where α is 30,000 to 200,000 per cm, and no gap is given where it ends well below the cells' lowest transitions. The index is at 633 nm, from ε∞ in a finite field, with that spectrum's dispersion.", "check_against_measurements": {"summary": "Against measurements on dense films and bulk glasses of oxides and oxynitrides, this method's mean error, and its root-mean-square error in a change, were: density 1% low and 5% (45 cases); Young's modulus 18% low and 21% (29 cases); index 1% high and 3% (34 cases); dielectric constant κ 3% low and 37% (76 cases); Tauc gap 13% low and 23% (31 cases, and 1 with no value). Over amorphous materials of all sorts, they were 1% high and 2% for 50 bond lengths, and 1% high and 13% for 53 coordination numbers. No formation energy or thermal conductivity was compared.", "properties": {"density": {"bar": "met", "least_change_taken_as_resolved": "12%"}, "Young's modulus": {"bar": "missed, with an error in a change of 21% (23% among films), against a bar of 11% and 64% for predicting no change", "least_change_taken_as_resolved": "26%"}, "refractive index": {"bar": "missed, with an error in a change of 4.1% among films, against a bar of 3.5% and 19% for predicting no change", "least_change_taken_as_resolved": "7%"}, "dielectric constant κ": {"bar": "missed, with an error in a change of 37% (45% among films), against a bar of 15% and 90% for predicting no change", "least_change_taken_as_resolved": "57%"}, "mean bond length": {"bar": "missed, with an error in a change of 2.7% among films, against a bar of 2% and 22% for predicting no change", "least_change_taken_as_resolved": "4%"}, "mean coordination number": {"bar": "missed, with an error in a change of 13% (15% among films), against a bar of 10% and 69% for predicting no change", "least_change_taken_as_resolved": "17%"}}}, "atoms_in_the_cell": {"In": 30, "O": 61, "Sn": 5, "Zn": 6}, "density_g_per_cm3": 6.776, "youngs_modulus_gpa": 113.772, "mean_coordination": 5.537, "mean_bond_length_angstrom": 2.138, "formation_energy_ev_per_atom": -1.765, "bulk_modulus_gpa": 121.368, "shear_modulus_gpa": 42.333, "failures": [], "structure_from_the_learned_potential": {"cubic_cell_side_angstrom": 11.004, "positions_angstrom": {"In": [[7.459, 9.925, 4.932], [4.674, 10.379, 7.902], [1.885, 5.649, 5.681], [0.165, 3.761, 0.688], [6.382, 9.654, 10.747], [0.807, 0.443, 1.682], [9.947, 3.293, 5.855], [2.547, 7.364, 2.752], [8.964, 9.15, 1.771], [1.934, 2.971, 3.787], [1.746, 0.407, 5.646], [9.387, 6.577, 7.162], [9.852, 9.669, 9.667], [0.994, 5.259, 8.622], [0.844, 7.08, 0.116], [6.699, 1.16, 2.425], [5.744, 5.831, 9.286], [7.693, 6.812, 4.393], [1.763, 8.546, 7.356], [6.82, 4.495, 6.516], [9.028, 1.434, 0.097], [10.68, 8.799, 4.289], [3.636, 3.124, 8.34], [3.702, 1.002, 10.792], [4.28, 10.142, 2.379], [5.961, 6.647, 1.47], [8.843, 3.806, 8.918], [0.486, 1.158, 8.877], [8.665, 6.681, 10.516], [7.352, 1.164, 7.997]], "O": [[10.491, 5.661, 10.172], [3.177, 1.881, 5.226], [4.972, 8.607, 1.033], [5.621, 9.004, 6.534], [10.267, 1.914, 1.731], [8.608, 5.308, 5.568], [8.333, 10.448, 0.104], [0.862, 1.146, 3.841], [6.955, 5.374, 2.971], [4.494, 6.658, 3.081], [8.88, 2.623, 4.198], [2.982, 10.245, 6.868], [4.42, 3.057, 10.509], [2.309, 4.366, 7.326], [5.461, 7.874, 9.326], [6.792, 0.56, 5.993], [0.964, 7.005, 4.07], [3.966, 10.056, 9.867], [10.126, 8.179, 0.199], [1.753, 5.759, 1.545], [7.497, 2.39, 9.811], [6.608, 10.321, 8.748], [8.274, 8.098, 6.095], [5.523, 0.312, 0.873], [9.278, 7.619, 3.294], [0.46, 4.288, 4.677], [2.51, 1.551, 9.152], [2.829, 0.322, 1.509], [8.037, 10.708, 2.939], [10.985, 0.211, 10.719], [4.797, 4.003, 1.95], [5.756, 6.07, 5.379], [1.956, 3.037, 1.669], [10.33, 2.772, 9.983], [0.801, 9.545, 5.739], [8.723, 8.021, 8.808], [10.3, 4.507, 7.589], [0.427, 9.914, 8.313], [9.264, 0.377, 8.426], [2.127, 7.404, 9.334], [9.868, 4.895, 1.88], [3.416, 9.0, 3.867], [6.972, 5.337, 10.964], [1.846, 4.278, 10.268], [9.458, 10.518, 5.08], [7.481, 7.939, 0.756], [5.868, 3.32, 4.937], [2.279, 8.399, 0.932], [4.975, 1.555, 7.541], [4.276, 6.081, 11.0], [0.252, 1.543, 6.752], [5.235, 0.536, 3.711], [7.763, 5.579, 8.346], [6.338, 8.465, 3.93], [5.259, 4.406, 7.95], [3.153, 7.27, 6.193], [7.57, 2.678, 1.458], [0.502, 6.801, 7.101], [10.822, 9.834, 2.497], [3.13, 4.631, 4.279], [8.119, 2.918, 7.103]], "Sn": [[5.118, 1.544, 5.473], [5.064, 4.808, 3.792], [3.69, 8.109, 10.468], [4.708, 7.916, 5.099], [3.223, 4.393, 0.733]], "Zn": [[10.221, 10.694, 6.811], [8.468, 3.88, 2.776], [9.747, 0.977, 3.683], [6.288, 3.395, 0.165], [10.826, 5.686, 3.269], [7.119, 8.567, 7.759]]}}, "structure_relaxed_by_dft": {"cubic_cell_side_angstrom": 10.983, "positions_angstrom": {"In": [[7.427, 9.923, 4.911], [4.67, 10.357, 7.892], [1.866, 5.639, 5.654], [0.163, 3.746, 0.693], [6.381, 9.638, 10.739], [0.808, 0.425, 1.685], [9.93, 3.267, 5.84], [2.526, 7.363, 2.754], [8.952, 9.126, 1.772], [1.912, 2.967, 3.764], [1.746, 0.403, 5.616], [9.374, 6.564, 7.147], [9.849, 9.644, 9.653], [0.999, 5.257, 8.595], [0.839, 7.044, 0.112], [6.678, 1.182, 2.435], [5.734, 5.831, 9.268], [7.677, 6.802, 4.386], [1.768, 8.535, 7.337], [6.81, 4.485, 6.502], [9.008, 1.432, 0.105], [10.639, 8.767, 4.308], [3.629, 3.122, 8.331], [3.687, 1.001, 10.789], [4.286, 10.117, 2.391], [5.946, 6.639, 1.473], [8.845, 3.81, 8.908], [0.489, 1.155, 8.86], [8.644, 6.665, 10.506], [7.343, 1.17, 7.993]], "O": [[10.451, 5.634, 10.13], [3.172, 1.875, 5.197], [4.954, 8.594, 1.036], [5.627, 8.992, 6.511], [10.257, 1.915, 1.727], [8.597, 5.294, 5.547], [8.33, 10.42, 0.106], [0.854, 1.139, 3.825], [6.937, 5.365, 2.964], [4.472, 6.645, 3.074], [8.846, 2.61, 4.185], [3.001, 10.223, 6.822], [4.409, 3.055, 10.484], [2.319, 4.362, 7.3], [5.453, 7.878, 9.312], [6.782, 0.562, 6.002], [0.955, 6.992, 4.072], [3.93, 10.044, 9.845], [10.111, 8.152, 0.204], [1.749, 5.74, 1.549], [7.493, 2.393, 9.794], [6.598, 10.31, 8.746], [8.292, 8.094, 6.065], [5.517, 0.325, 0.873], [9.276, 7.565, 3.275], [0.439, 4.28, 4.646], [2.502, 1.555, 9.151], [2.831, 0.313, 1.532], [8.017, 10.695, 2.922], [10.979, 0.202, 10.707], [4.791, 3.979, 1.95], [5.747, 6.065, 5.372], [1.964, 3.016, 1.65], [10.32, 2.76, 9.962], [0.804, 9.529, 5.728], [8.712, 8.006, 8.796], [10.294, 4.499, 7.561], [0.445, 9.89, 8.306], [9.253, 0.374, 8.415], [2.119, 7.38, 9.31], [9.831, 4.905, 1.842], [3.402, 8.992, 3.879], [6.956, 5.328, 10.944], [1.841, 4.285, 10.242], [9.43, 10.492, 5.068], [7.463, 7.925, 0.765], [5.854, 3.306, 4.926], [2.257, 8.387, 0.929], [4.964, 1.559, 7.547], [4.262, 6.076, 10.981], [0.251, 1.545, 6.733], [5.251, 0.501, 3.737], [7.751, 5.577, 8.33], [6.323, 8.452, 3.896], [5.246, 4.405, 7.93], [3.146, 7.253, 6.181], [7.562, 2.675, 1.451], [0.502, 6.795, 7.076], [10.801, 9.797, 2.509], [3.12, 4.613, 4.27], [8.111, 2.916, 7.095]], "Sn": [[5.103, 1.538, 5.479], [5.049, 4.797, 3.787], [3.672, 8.103, 10.451], [4.698, 7.903, 5.088], [3.221, 4.383, 0.729]], "Zn": [[10.194, 10.666, 6.795], [8.447, 3.881, 2.773], [9.723, 0.966, 3.663], [6.275, 3.387, 0.162], [10.757, 5.696, 3.268], [7.128, 8.572, 7.739]]}}, "run_times": ["melt and quench on the learned potential PET-MAD-S 1.6 (with VASP's single points, to correct its pressure), 6 runs (97 to 104 atoms): 2,978 to 12,297 s each on 16 vCPUs (AMD EPYC).", "r²SCAN+rVV10 relaxation in VASP, 6 runs (97 to 104 atoms): 974 to 7,135 s each on 16 vCPUs (AMD EPYC, Intel Xeon).", "r²SCAN response to a field in VASP, 4 runs (97 to 104 atoms): 1,690 to 3,780 s each on 16 vCPUs (AMD EPYC, Intel Xeon).", "r²SCAN+rVV10 force constants in VASP, 4 runs (97 to 104 atoms): 2,074 to 2,617 s each on 16 vCPUs (AMD EPYC).", "r²SCAN+rVV10 elastic constants in VASP, 6 runs (97 to 104 atoms): 2,995 to 4,452 s each on 16 vCPUs (AMD EPYC).", "HSE06 levels in VASP, 4 runs (97 to 104 atoms): 328 to 476 s each on 16 vCPUs (AMD EPYC).", "r²SCAN optical spectrum in VASP, 4 runs (97 to 104 atoms): 1,732 to 2,143 s each on 16 vCPUs (AMD EPYC, Intel Xeon)."]}